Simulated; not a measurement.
{"formula": "Na2LiAlAs2", "space_group": "Cmce", "property": "spin–orbit splittings at the band edges", "method": {"name": "r²SCAN with spin–orbit coupling", "program": "dft", "known_error": "In our tests on 11 semiconductors with no atom heavier than tellurium, r²SCAN's split-off energies were typically 5% under the measured ones (in Carrier and Wei, arXiv:cond-mat/0403409), while its gaps are usually too narrow, and its spin splittings have had only one test against measurement (Sakano et al., arXiv:1205.3005)."}, "notes": ["The bands, and so the gap, were made self-consistent with spin–orbit coupling, with no atom moved.", "The crystal has an inversion, which with time reversal keeps every level twofold, so no band's spins are split.", "The remaining notes are on the crystal's structure and ground state.", "The gap in r²SCAN is typically 20 to 30% too narrow, by our tests."], "caution": "The crystal's structure or ground state is in some doubt; see the notes after the results.", "structure": {"cell": {"a": 11.881, "b": 13.94, "c": 5.93}, "sites": [["Na", "8e", 0.25, 0.1796, 0.25], ["Na", "8f", 0, 0.1769, 0.7162], ["Li", "8d", 0.3806, 0, 0], ["Al", "8d", 0.1293, 0, 0], ["As", "8e", 0.25, 0.3957, 0.25], ["As", "8f", 0, 0.1066, 0.2164]], "relaxed_in": "r²SCAN", "starting_structure": "a guess, made by putting other elements into another crystal's structure, and relaxing or resizing it with learned potentials"}, "values": {"r²SCAN_gap_without_the_coupling_eV": 1.96, "r²SCAN_gap_with_the_coupling_eV": 1.89, "valence_top_at": "Γ", "conduction_bottom_at": "Γ", "valence_spin_splitting_meV": 0, "valence_spin_splitting_coefficient_α_eV_Å": 0, "conduction_spin_splitting_meV": 0, "conduction_spin_splitting_coefficient_α_eV_Å": 0}, "ground_state": {"method": "r²SCAN", "program": "dft", "energy_above_hull_meV_per_atom": 0, "magnetic_order": "none"}, "notes_on_the_results": {"notes": ["Without the coupling, neither edge is a threefold level that lies clear of the other bands, so no split-off energy is given.", "The remaining notes are on the crystal's structure and ground state.", "Learned potentials relaxed some other structures of this formula and put them higher, and DFT didn't calculate them, so one may still be lower."]}, "run_times": {"this_property": ["r²SCAN+SOC single point with band energies (24 atoms, 24 k-points, with a search for the band edges over many further k-points): 25 s on 16 vCPUs (Intel Xeon)."]}}